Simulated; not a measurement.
{"formula": "Hf2Nb4In3C3", "space_group": "C2/c", "property": "plasma frequency and Fermi velocity", "method": {"name": "r²SCAN", "program": "The DFT code and BoltzTraP2 26.3.1", "known_error": "In our tests on 28 metals, its plasma frequencies missed the measured ones by 13% in the median and were mostly too high, most of all in the magnets Fe and FeSn, at 1.7 and 2.6 times the measured."}, "notes": ["BoltzTraP2 interpolated the bands from 3094 irreducible k-points. The sums over the Fermi surface are at 300 K, without spin–orbit coupling. The plasma frequency is Drude's, unscreened. All electrons are taken to have one mean free path λ, which isn't calculated. Correlations that make electrons heavier are left out."], "values": {"plasma_frequency_eV": 3.0, "rms_fermi_velocity_1e5_m_per_s": 4.16, "resistivity_times_mean_free_path_1e-16_ohm_m2": 25.1, "lowest_plasma_frequency_eV": 2.13, "highest_plasma_frequency_eV": 3.36, "resistivity_times_mean_free_path_along_best_axis_1e-16_ohm_m2": 20.7, "resistivity_times_mean_free_path_along_worst_axis_1e-16_ohm_m2": 42.6}, "structure": {"cell": {"a": 9.613, "b": 5.553, "c": 14.991, "beta": 102.38}, "sites": [["Hf", "8f", 0.0525, 0.0823, 0.9116], ["Nb", "8f", 0.1102, 0.4136, 0.0809], ["Nb", "8f", 0.2244, 0.4179, 0.4189], ["In", "4e", 0, 0.5682, 0.25], ["In", "8f", 0.1747, 0.091, 0.2508], ["C", "4c", 0.25, 0.25, 0], ["C", "8f", 0.0839, 0.2516, 0.5]], "relaxed_in": "r²SCAN", "starting_structure": "a calculated one from the Open Quantum Materials Database"}, "ground_state": {"method": "r²SCAN", "program": "dft", "energy_above_hull_meV_per_atom": 0, "magnetic_order": "none"}, "notes_on_the_results": {"notes": ["The plasma frequency is 3.36 eV along b, 3.35 along a and 2.13 normal to the ab plane, with a root mean square of 3.00. On their own k-mesh, these sums have 0.32 states per eV and atom at the Fermi level.", "The resistivity times λ is 20.7 × 10⁻¹⁶ Ω m² along b, 20.8 at 2° from a and 42.6 at 2° from the normal to the ab plane, with a harmonic mean of 25.1."]}, "run_times": {"this_property": ["r²SCAN single point with band energies, 12 runs (24 atoms, 120 k-points): from 22 s (bands at 61 k-points) to 2.5 min (bands at 1,032 k-points) on 16 vCPUs (AMD EPYC), summing to 18 min.", "BoltzTraP2, band interpolation and Boltzmann transport, 5 runs (24 atoms, 8 bands): from 3 s (61 irreducible k-points) to 68 s (3,094 irreducible k-points) on 4 vCPUs (AMD EPYC), summing to 86 s.", "Together these used 4.8 vCPU-hours."]}}